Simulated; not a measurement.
{"formula": "Co3S4", "space_group": "C2/m", "property": "relaxed structure and formation energy", "method": {"name": "r²SCAN", "program": "dft", "known_error": "On magnetic metals in our tests, it missed measured formation enthalpies by 0.08 eV per atom and volumes by 2% on average. Its competing phases and elements may have used any of our builds. Put on one zero, their energies agreed within 0.13 meV per atom in nine of ten, but about one magnetic run in fifty ended in another state."}, "notes": ["A learned potential took the relaxation's first steps, and DFT finished it. No distortion of lower symmetry was looked for, except any that an order of spins or orbitals brings, so the crystal may be unstable against one.", "The hull is built from a list of measured and predicted phases of these elements, in the same method. Most of those were relaxed by a learned potential and then loosely by DFT, which in a few left the potential's cell as it was.", "In our tests the cohesive energies of 22 transition metals missed by 0.4 eV per atom on average, and a compound carries its elements' errors in proportion.", "The states at the Fermi level are averaged over about 0.1 eV.", "A label such as Co1 counts that element's sites, in the structure's order.", "Without a U, r²SCAN can turn an insulating sulfide or selenide with moments into a metal, as r²SCAN did GaV₄S₈ in our tests, though most such metals had no gap in HSE06 either."], "caution": "Some of these results are doubtful; see the notes after them.", "structure": {"cell": {"a": 9.885, "b": 10.278, "c": 5.888, "beta": 107.09}, "sites": [["Co", "2a", 0, 0, 0], ["Co", "4h", 0, 0.1604, 0.5], ["Co", "4i", 0.3528, 0, 0.5486], ["Co", "8j", 0.1392, 0.3521, 0.0527], ["S", "4i", 0.119, 0, 0.3903], ["S", "4i", 0.4166, 0, 0.2191], ["S", "8j", 0.1276, 0.1582, 0.8863], ["S", "8j", 0.1458, 0.2936, 0.3997]], "relaxed_in": "r²SCAN", "before_relaxation": {"source": "a guess, made by putting other elements into another crystal's structure, and relaxing or resizing it with learned potentials", "space_group": "C2/m", "cell": {"a": 9.863, "b": 10.244, "c": 5.873, "beta": 107.43}, "sites": [["Co", "2a", 0, 0, 0], ["Co", "4h", 0, 0.1613, 0.5], ["Co", "4i", 0.3521, 0, 0.5483], ["Co", "8j", 0.1374, 0.3531, 0.0536], ["S", "4i", 0.1177, 0, 0.3902], ["S", "4i", 0.4188, 0, 0.2211], ["S", "8j", 0.1301, 0.1589, 0.8889], ["S", "8j", 0.1465, 0.2935, 0.4021]]}}, "values": {"formation_energy_eV_per_atom": -0.474, "energy_above_hull_meV_per_atom": 67, "cohesive_energy_eV_per_atom": 4.19, "band_gap_eV": 0.0, "states_at_fermi_level_per_eV_per_atom": 0.21, "unenhanced_sommerfeld_coefficient_mJ_per_K2_per_mol_of_atoms": 0.49, "density_g_per_cm3": 5.32, "volume_Å3_per_atom": 13.61, "magnetic_order": "antiferromagnetic", "kind_of_order_is_decided_in_this_method": false, "net_moment_μB_per_formula_unit": 0.0, "dimensions_of_bonding": 3, "is_polar": false, "nearest_neighbours_Å": {"Co–S": 2.11}, "neighbours": {"Co1": "6 S (2 at 2.25 and 4 at 2.28 Å) [CoS₆ octahedron, angles 82 to 98°]", "Co2": "6 S (2 at 2.19, 2 at 2.23 and 2 at 2.25 Å) [CoS₆ octahedron, angles 83 to 103°]", "Co3": "5 S at 2.14 to 2.29 Å and 2 Co at 2.78 Å [CoS₅ square pyramid]", "Co4": "4 S at 2.11 to 2.23 Å and 2 Co at 2.64 and 2.78 Å [CoS₄, with angles of 87 to 148°]", "S1 and S3": "4 Co at 2.21 to 2.28 Å", "S2": "4 Co (2 at 2.16, 1 at 2.21 and 1 at 2.29 Å)", "S4": "3 Co (1 at 2.11, 1 at 2.14 and 1 at 2.19 Å) and 1 S at 2.24 Å"}, "lowest_mixture_of_other_formulas": [{"formula": "Co2S3", "space_group": "R-3c", "share_of_atoms": 0.714, "formation_energy_eV_per_atom": -0.493, "structure_is_from": "the Materials Project"}, {"formula": "CoS", "space_group": "F-43m", "share_of_atoms": 0.286, "formation_energy_eV_per_atom": -0.51, "structure_is_from": "our own calculations"}], "energy_above_that_mixture_meV_per_atom": 24}, "measured": ["Measured on Co3S4 (linneite, cubic, Fd-3m): density 4.86 g/cm³.", "Measured on Co3S4 (phase not stated): density 4.86 g/cm³ (cubic).", "Measured on Co3S4 (linnaeite, Fd-3m): density 4.85 g/cm³ (calculated from X-ray cell).", "Measured on Co3S4 (linnaeite, Fd-3m): formation enthalpy -347.5 kJ/mol (298 K).", "Measured on Co3S4 (Fd-3m): formation enthalpy -359.2 kJ/mol (298 K).", "Measured on Co3S4 (Fd-3m): formation enthalpy -358.99 kJ/mol (298 K).", "Measured on Co3S4 (Fd-3m): volume 14.91 Å³/atom (diffraction).", "Measured on Co3S4 (Fd-3m): volume 14.84 Å³/atom (diffraction)."], "notes_on_the_results": {"notes": ["Through its 4 to 6 S, each Co shares edges with 1 to 4 Co, and corners with 9 to 11 Co (Co–S–Co 82 to 127°).", "The formation energy is relative to ferromagnetic fcc Co (lower in r²SCAN than its usual form) and orthorhombic S₈.", "The crystal lies 67 meV per atom above another structure of this formula, a measured one (COD 1011005) in space group Fd-3m. That structure has a formation energy of −0.541 eV per atom and 15.1 Å³ per atom, and is listed with 14 atoms in its primitive cell. On its own mesh of k-points, that structure's gap is 0.5 eV in r²SCAN (a full calculation may find another magnetic order, and a gap that differs by about 1 eV).", "The relaxed crystal is itself among the listed phases, one built by analogy with a form of Rh₃S₄.", "The magnetic order is undecided, since the lowest states are too close to rank with confidence. DFT often gives a metal weak moments that the real one lacks, so this one's may not be real."]}, "run_times": {"relaxation_and_ground_state": ["The learned potential PET-OMat, first guess at the structure, which DFT may not use (21 atoms): 12 s on 4 vCPUs (AMD EPYC).", "r²SCAN single point, 2 runs (21 atoms, 36 k-points, spin-polarised): 28 to 51 s each on 4 vCPUs.", "r²SCAN single point, 25 runs: from 10 s (21 atoms, 160 k-points, light settings) to 3.7 min (21 atoms, 180 k-points, spin-polarised, light settings) on 16 vCPUs, summing to 25 min.", "r²SCAN relaxation, 5 runs (21 atoms): from 15 s (144 k-points, 5 steps) to 3.7 min (324 k-points, spin-polarised, 5 steps) on 16 vCPUs, summing to 8.4 min.", "r²SCAN single point with band energies (21 atoms, 324 k-points, bands at 388 k-points, spin-polarised): 2.3 min on 16 vCPUs (Intel Xeon).", "Together these used 9.5 vCPU-hours."]}}